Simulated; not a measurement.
{"formula": "InGaF6", "space_group": "R-3", "property": "vacancy", "of": {"defect": "Ga vacancy", "charge": 0}, "method": {"name": "r²SCAN supercell, relaxed in a fixed cell", "program": "dft", "known_error": "In 25 pure metals the vacancy's energy was 0.3 eV from the measured one on average and up to 1.1 eV off, and five vacancies other than O's in compounds with a gap were 0.2 to 1.1 eV too low; no alloy or metallic compound was checked, and of magnetic compounds only two oxides, whose O vacancies were 0.3 and 0.9 eV too high."}, "notes": ["It is in a supercell of 64 atoms that repeats every 10.2 Å.", "In the compound the chemical potential of Ga is at most its element's, and wherever it is lower, the vacancy costs less by as much.", "Only the neutral defect was calculated, though in a crystal with a gap a charged one may cost less.", "The remaining notes are on the crystal's structure and ground state.", "The gap of a halide in r²SCAN is typically 25 to 35% too narrow, by our tests."], "caution": "Some of these results are doubtful; see the notes after them.", "values": {"formation_energy_with_its_atom_put_in_its_element_eV": 14.79, "the_same_with_no_atom_moved_eV": 15.86, "element_as": "α-Ga (space group Cmce)", "change_of_net_moment_muB": 1.0}, "structure": {"cell": {"a": 5.102, "c": 13.812}, "sites": [["In", "3a", 0, 0, 0], ["Ga", "3b", 0, 0, 0.5], ["F", "18f", 0.0191, 0.3793, 0.246]], "relaxed_in": "r²SCAN", "starting_structure": "a calculated one from the Alexandria database"}, "ground_state": {"method": "r²SCAN", "program": "dft", "energy_above_hull_meV_per_atom": 0, "magnetic_order": "none"}, "notes_on_the_results": {"notes": ["Relaxing moves the nearest atoms: 6 F by between 0.57 Å inwards and 0.33 Å outwards. That counts only the distance from the site, and the whole move is up to 2.27 Å. The distances that shorten by 0.4 Å or more, to under 3.6 Å, are 1 F–In from 3.63 to 2.40 Å, 1 F–In from 4.47 to 2.79 Å, 2 F–F from 2.67 to 1.69 Å, 1 F–In from 3.63 to 3.15 Å, 1 F–F from 2.67 to 1.97 Å, 1 F–Ga from 3.98 to 3.50 Å and 5 more, which may include new bonds.", "The crystal's gap in r²SCAN is 5.53 eV, and the vacancy leaves 4.0 electrons in it, about 0.3 eV above the valence band, and 4.0 electrons in it, about 0.8 eV above the valence band, and 1.0 empty states in it, about 2.5 eV above the valence band, and 2.0 empty states in it, about 3.4 eV above the valence band. Further filled levels lie up to about 0.2 eV above the valence band.", "Many real oxides, nitrides and halides trap a hole on one or two anions beside a cation's vacancy, and a functional without exact exchange tends to spread it. So such a vacancy's empty levels may lie much deeper in the gap, and nothing here shows that it is a shallow acceptor.", "A learned potential (PET-OMat) gave DFT its first guess. It also pushed the atoms around this vacancy to look for other minima, and the lowest that it reached in that way led DFT to the form that counts. Such a search can miss a still lower one. Four further starting structures for DFT had a new bond between two of the vacancy's anions, or one anion moved into the empty site. Those gave no clearly lower form. Also relaxed: the same site from a starting structure with bonded anions, 0.42 eV higher (its largest move is F's 1.75 Å, its shortest new contact is F–F at 1.43 Å and its highest filled level lies about 1.8 eV above the valence band); the same site from a starting structure with an anion in the empty site, 0.74 eV higher (its largest move is F's 1.63 Å and its highest filled level lies about 1.4 eV above the valence band); the same site from its first guess, 0.82 eV higher (its largest move is F's 0.24 Å and its highest filled level lies about 1.1 eV above the valence band); the same site from a starting structure with bonded anions, 1.62 eV higher."]}, "run_times": {"this_property": ["The learned potential PET-OMat, relaxations of a supercell with a vacancy (63 atoms, 1 defect position): 61 s on 16 vCPUs (Intel Xeon).", "r²SCAN relaxation in a fixed cell, 13 runs (2×2×2 k-mesh): from 23 s (63 atoms, 6 steps) to 5.2 min (63 atoms, spin-polarised, 15 steps) on 16 vCPUs (Intel Xeon), summing to 24 min.", "r²SCAN single point, 16 runs (63 atoms, spin-polarised): from 15 s to 96 s (both of those: 2×2×2 k-mesh) on 16 vCPUs (Intel Xeon), summing to 13 min.", "r²SCAN single point, 2 runs (8 atoms): 9 s (4×4×4 k-mesh) and 13 s (200 k-points) on 4 vCPUs (Intel Xeon).", "Together these used 10 vCPU-hours.", "Its runs, timed or not, include those on the perfect crystal, but not any shared ones behind its element's energy."]}}